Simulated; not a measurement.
{"formula": "PaPt2Al", "space_group": "P6_3/mmc", "property": "optical response and colour of a metal", "method": {"name": "r²SCAN", "program": "dft", "known_error": "In our tests on 21 metals, its reflectance near 633 nm missed the measured one by 4 percentage points in the median, but by 19 to 28 in copper, TiN and AuAl₂, and in an earlier test by 38 in VN."}, "notes": ["The spectrum is that of independent particles, without local fields or spin–orbit coupling. The free electrons' damping isn't calculated, but taken as 0.1 eV. The transitions between bands are smeared by 0.1 eV, and their lifetimes, which would smooth peaks and dips, are left out.", "A reflectance is a flat surface's at normal incidence, and the colour is that of its mirror reflection in daylight. They and ε are means over polarisations. The film is free-standing and has that mean ε, and the sunlight is AM1.5G. The sphere is far smaller than the wavelength, and a value for a range is a mean over photon energy.", "Correlation, which makes the electrons of a narrow f band heavier, is left out, so the real plasma energies are probably lower. r²SCAN misplaces the f levels of Pa, so the transitions from or to them are unreliable.", "The lowest plasmon is taken as the first energy at which ε₁ rises through zero with an ε₂ under 2, or under 5 if that zero is sharp. The strongest peak of energy loss can lie far higher. Over 8 eV ε₁ often grazes zero, so the plasmon can be many eV wide, and another zero could have counted. Its energy hasn't been tested against measurement.", "The remaining notes are on the crystal's structure and ground state.", "Few compounds of Pa have been made, so a missing competing phase is likelier than usual.", "DFT can miss strong correlation in the 5f bands of protactinium, so the real states at the Fermi level may be quite different."], "structure": {"cell": {"a": 4.376, "c": 9.12}, "sites": [["Pa", "2c", "1/3", "2/3", 0.25], ["Pt", "4f", "1/3", "2/3", 0.5837], ["Al", "2a", 0, 0, 0]], "relaxed_in": "r²SCAN", "starting_structure": "a calculated one from the Alexandria database"}, "values": {"unscreened_plasma_energy_of_free_electrons_eV": 3.55, "least_unscreened_plasma_energy_over_polarisations_eV": 3.3, "polarisation_of_plasmon_and_onset": "along c", "lowest_plasmon_eV": 15.22, "interband_onset_eV": null, "reflectance_percent": {"450 nm": 38, "550 nm": 44, "633 nm": 48, "650 nm": 50}, "permittivity_at_633_nm": {"ε1": 1.5, "ε2": 16}, "interband_ε2": {"0.5 eV": 49, "0.75 eV": 28, "1 eV": 23, "1.25 eV": 21, "1.5 eV": 20, "2 eV": 15, "3 eV": 11, "5 eV": 10}, "colour_CIELAB": {"L*": 72, "a*": 2, "b*": 6, "C*": 6}, "sunlight_absorbed_by_an_opaque_piece_percent": 50, "daylight_through_a_10_nm_film_percent": 32, "width_of_hyperbolic_range_eV": 0.0, "absorption_of_a_small_sphere_in_water_um2_per_um3": {"400 to 700 nm": 15, "700 to 1350 nm": 6.2}, "mean_interband_ε2_from_800_to_2500_nm": 26}, "ground_state": {"method": "r²SCAN", "program": "dft", "energy_above_hull_meV_per_atom": 0, "magnetic_order": "none"}, "notes_on_the_results": {"notes": ["The DFT code found the electrons' ground state again for the spectrum, with its own PAW datasets, at the structure that an earlier build had relaxed. The spectrum's ε₁ includes, at each photon energy, the part from the empty bands above those that are summed, and from the atoms' cores where their datasets allow that.", "The free electrons' plasma energy is 3.55 eV (3.3 across c and 4.0 along c). The plasmon is given for light polarised along c, where the crystal conducts best. That polarisation's ε₁ first rises through zero at 0.97 eV, but with an ε₂ of 17 that is too damped to count as a plasmon. The lowest zero that is sharp, or has little loss, is the plasmon at 15.22 eV.", "Up to 8 eV, the mean ε₂ of the transitions between bands has local peaks of 15 at 4.3 eV and 9.6 at 6.8 eV. For light polarised along c, the ε₂ of the transitions between bands is already over 1 at 0.3 eV, the lowest energy that is looked at, so no onset is given. A clear window, in which it stays under 1 just above the plasmon, is looked for only where the plasmon lies under 5 eV.", "At 633 nm, depending on the polarisation, it reflects 49% across c and 47% along c, a contrast of 2 points.", "The absorption of a small sphere of it in water has no strong, clear peak between 0.5 and 5 eV, but rises to 46 μm² per μm³ by 5 eV. The sphere's plasmon needs ε₁ near −3.5 and a small ε₂.", "From 4.91 eV to 5.93 eV, ε₁ is negative for one polarisation and positive for another, and that is the widest of several such stretches. But to count as hyperbolic it has to be larger in size than ε₂ in both, and no such range is 0.05 eV wide. Within that stretch it comes nearest at 5.48 eV, where ε is −0.73 + 9.9i across c and 2.0 + 7.7i along c."]}, "run_times": {"this_property": ["r²SCAN single point with independent-particle optics (8 atoms, 500 k-points, 90 empty bands, k·p interpolation between the k-points): 21 s on 16 vCPUs (Intel Xeon)."]}}